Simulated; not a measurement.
{"formula": "Na2TlBiI6", "space_group": "R3", "property": "orbital make-up of the electronic states", "method": {"name": "r²SCAN+rVV10, with Löwdin's projections of the states", "program": "our DFT code", "known_error": "In our tests on 61 crystals, our DFT code and VASP agreed within 0.05 eV on a centre and 1 point on a share nine times in ten, but another choice of orbitals often changes a share by 10 to 60% of itself, and typically moves a centre by 0.1 eV, or by 0.3 for an early metal's d and 0.7 for a metal's p."}, "notes": ["Our DFT code projects the states on free atoms' orbitals, made orthogonal by Löwdin's method, and our own script averages over energy, so counts and shares are approximate.", "A shell's centre is the mean energy of the middle 80% of its filled states, over all its element's atoms, and its marks are the means around their 10% and 90% points. Its count includes its share of the bonds, so a formally empty shell has one too.", "Energies are from the valence-band top, and states are counted down to −17 eV. A shell may have gaps between its marks, so its centre is a mean and needn't be a level. Weight in a distant band can pull a mark far out, and the centre too.", "The shares of the highest filled and the lowest empty state are means over any states that are degenerate with them. Those within 0.3 eV can differ, since a flatter band nearby can outweigh that state.", "The rest of the states lies in shells that aren't named, such as most elements' outer s, or in no orbital, as between the atoms. Most metals' empty p shells aren't projected on, so their neighbours' counts and shares take in part of that weight.", "These states are calculated without spin–orbit coupling, which would split Bi 6p, I 5p and Tl 6p.", "The remaining notes are on the crystal's structure and ground state.", "Without spin–orbit coupling, the gap in r²SCAN+rVV10 of a compound of Pb, Bi or Po can be far wider than the real one, as it is in PbTe and Bi₂Te₃.", "With spin–orbit coupling a gap in r²SCAN+rVV10 is usually too narrow, so it needn't be nearer the real one than the gap without."], "structure": {"cell": {"a": 7.982, "c": 22.12}, "sites": [["Na", "3a", 0, 0, 0], ["Na", "3a", 0, 0, 0.4859], ["Tl", "3a", 0, 0, 0.1836], ["Bi", "3a", 0, 0, 0.6709], ["I", "9b", 0.0033, 0.3423, 0.4135], ["I", "9b", 0.0122, 0.6268, 0.2514]], "relaxed_in": "r²SCAN+rVV10", "starting_structure": "a calculated one from the Alexandria database"}, "values": {"filled_shells": {"Tl 6s": {"electrons_per_atom": 2.0, "centre_eV": -4.06, "lower_mark_eV": -5.0, "upper_mark_eV": -0.4}, "Tl 6p": {"electrons_per_atom": 1.0, "centre_eV": null, "lower_mark_eV": null, "upper_mark_eV": -1.2}, "Bi 6s": {"electrons_per_atom": 2.0, "centre_eV": -10.51, "lower_mark_eV": -12.9, "upper_mark_eV": -4.8}, "Bi 6p": {"electrons_per_atom": 2.3, "centre_eV": null, "lower_mark_eV": null, "upper_mark_eV": -2.6}, "I 5p": {"electrons_per_atom": 5.4, "centre_eV": -1.61, "lower_mark_eV": -3.2, "upper_mark_eV": -0.8}}, "shares_within_0.3_eV_of_the_valence_band_top_percent": {"I 5p": 76, "Tl 6s": 18, "Bi 6s": 2, "Bi 6p": 1, "the rest": 1}, "shares_within_0.3_eV_of_the_conduction_band_bottom_percent": {"Bi 6p": 50, "I 5p": 24, "Tl 6p": 14, "the rest": 11}, "shares_of_the_highest_filled_state_percent": {"I 5p": 74, "Tl 6s": 19, "Bi 6s": 4, "the rest": 1}, "shares_of_the_lowest_empty_state_percent": {"Bi 6p": 48, "I 5p": 21, "Tl 6p": 19, "the rest": 12}}, "ground_state": {"method": "r²SCAN+rVV10", "program": "our DFT code", "energy_above_hull_meV_per_atom": 36, "magnetic_order": "none"}, "notes_on_the_results": {"notes": ["Part of Tl 6p lies far down, among the s bands, which pull its lower mark down to −11.9 eV, and can pull its centre too, which comes out at −3.62 eV, so neither is given as a value.", "Part of Bi 6p lies far down, among the s bands, which pull its lower mark down to −10.0 eV, and can pull its centre too, which comes out at −3.76 eV, so neither is given as a value."]}, "run_times": {"this_property": ["Our DFT code, r²SCAN+rVV10 single point with density of states (10 atoms, 4×4×4 k-mesh, 9×9×9 k-mesh for the density of states): 62 s on 16 vCPUs (Intel Xeon)."]}}